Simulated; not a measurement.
{"formula": "BaBi2Nb2O9", "space_group": "I4/mmm", "property": "Seebeck coefficient against doping and temperature", "of": {"carriers": "holes"}, "method": {"name": "Boltzmann equation at a constant relaxation time, on r²SCAN's bands with spin–orbit coupling", "program": "The DFT code and BoltzTraP2 26.3.1", "known_error": "In our only tests with gaps over 1 eV in r²SCAN, on three oxides and TiCoSb, whose gaps reach 2.2 eV, it fell short of all 14 measured coefficients, typically by a third. Our checks add no k-points between the lines that a note describes, so a value can occasionally be off by several times what they show, above all where many bands cross near an edge, as in a supercell."}, "notes": ["Each mass is that of one parabolic band with as many holes and the same conductivity or Seebeck coefficient.", "While one sign of carrier conducts, the coefficient depends on how the relaxation time changes with energy, and not on its length. The second set of values has scattering in proportion to the density of states, which in doped crystals missed measurements by more, nearly always falling short, and sometimes had the wrong sign.", "Doping only moves the Fermi level in the static crystal's bands, which is crude at 10²¹ per cm³. Phonon drag and polarons are left out, and whether the crystal can be so doped or so heated isn't calculated.", "The remaining notes are on the crystal's structure and ground state.", "The gap in r²SCAN is typically 20 to 30% too narrow, by our tests."], "caution": "Some of these results are doubtful; see the notes after them.", "values": {"net_doping_per_cm3": [1e+18, 1e+19, 1e+20, 1e+21], "seebeck_coefficient_microvolt_per_K": {"300 K": [640, 443, 253, 86], "600 K": [726, 527, 330, 142], "900 K": [771, 573, 375, 183]}, "seebeck_coefficient_with_scattering_by_density_of_states_microvolt_per_K": {"300 K": [587, 390, 204, 69], "600 K": [684, 486, 291, 109], "900 K": [730, 532, 335, 145]}, "seebeck_coefficient_by_axis_microvolt_per_K": {"a": {"300 K": [641, 443, 253, 86], "600 K": [726, 528, 330, 142], "900 K": [771, 572, 375, 182]}, "c": {"300 K": [587, 389, 188, 23], "600 K": [699, 502, 309, 197], "900 K": [871, 674, 482, 335]}}, "conductivity_over_relaxation_time_1e18_per_ohm_m_s": {"300 K": [0.0096, 0.096, 0.93, 8.7], "600 K": [0.0085, 0.085, 0.84, 7.9], "900 K": [0.0076, 0.076, 0.76, 7.1]}, "conductivity_over_relaxation_time_by_axis_1e18_per_ohm_m_s": {"a": {"300 K": [0.014, 0.14, 1.4, 13], "600 K": [0.013, 0.13, 1.3, 12], "900 K": [0.011, 0.11, 1.1, 11]}, "c": {"300 K": [0.00012, 0.0012, 0.011, 0.036], "600 K": [6.8e-05, 0.00067, 0.0064, 0.047], "900 K": [6.9e-05, 0.00069, 0.0069, 0.071]}}, "undoped_seebeck_coefficient_microvolt_per_K": {"900 K": -820}, "undoped_seebeck_coefficient_with_scattering_by_density_of_states_microvolt_per_K": {"900 K": -1032}, "undoped_seebeck_coefficient_by_axis_microvolt_per_K": {"a": {"900 K": -818}, "c": {"900 K": null}}, "undoped_conductivity_over_relaxation_time_1e18_per_ohm_m_s": {"900 K": 0.0001}, "undoped_conductivity_over_relaxation_time_by_axis_1e18_per_ohm_m_s": {"a": {"900 K": 0.00015}, "c": {"900 K": null}}, "undoped_carriers_of_each_sign_per_cm3": {"900 K": 2000000000000000.0}, "fermi_level_below_the_valence_band_top_eV": {"300 K": [-0.13, -0.07, -0.01, 0.1], "600 K": [-0.32, -0.2, -0.08, 0.08], "900 K": [-0.52, -0.34, -0.16, 0.04]}, "conductivity_mass_in_electron_masses": {"300 K": [2.9, 2.9, 3.0, 3.2], "600 K": [3.3, 3.3, 3.3, 3.6], "900 K": [3.7, 3.7, 3.7, 4.0]}, "seebeck_mass_in_electron_masses": {"300 K": [3.1, 3.1, 3.2, 3.0], "600 K": [3.0, 3.0, 3.0, 2.8], "900 K": [2.9, 2.9, 2.9, 2.8]}, "highest_power_factor_over_relaxation_time_1e10_W_per_m_K2_s": {"300 K": 8.2, "600 K": 16, "900 K": 24}, "doping_at_that_power_factor_per_cm3": {"300 K": 4e+20, "600 K": 7e+20, "900 K": 1e+21}, "seebeck_coefficient_at_that_power_factor_microvolt_per_K": {"300 K": 144, "600 K": 169, "900 K": 183}, "gap_of_these_bands_eV": 1.89}, "structure": {"cell": {"a": 3.943, "c": 24.663}, "sites": [["Ba", "2a", 0, 0, 0], ["Bi", "4e", 0, 0, 0.2012], ["Nb", "4e", 0, 0, 0.4105], ["O", "2b", 0, 0, 0.5], ["O", "4d", 0, 0.5, 0.25], ["O", "4e", 0, 0, 0.3351], ["O", "8g", 0, 0.5, 0.0822]], "relaxed_in": "r²SCAN", "starting_structure": "a calculated one from the Open Quantum Materials Database"}, "ground_state": {"method": "r²SCAN", "program": "dft", "energy_above_hull_meV_per_atom": 21, "magnetic_order": "none"}, "notes_on_the_results": {"notes": ["The bands have a gap of 1.89 eV, against a gap of 1.90 eV without spin–orbit coupling.", "The sums count the calculated bands' states within 1.2 eV of the band edges, with BoltzTraP2's limit on the Fermi function's argument (fd._FD_XMAX) set to 60. For the second set, our script finds the mean squared velocity at each energy in bins of 0.005 meV, on up to eight randomly shifted k-meshes.", "BoltzTraP2 interpolated the bands from 360 k-points that symmetry leaves distinct, and misses further points near the edges by about 1 meV. The crystal's lattice planes lie up to 12.3 Å apart, so each k-point near a band edge was put on a line of 16 across the zone, at right angles to those planes. As a check, the sums were repeated with lines of half as many, and with a Fourier series that is smoother from one line to the next, each time with other random shifts. That changes the given tables of Seebeck coefficients and conductivities by 5% or less, with a coefficient's size taken as at least 86 μV/K and at most 500. Any that it changes by over 5%, or doesn't give, is null, as is an axis's coefficient wherever its conductivity is. So is any mass or power factor that rests on one, or itself changes by over 10%, or whose best doping isn't settled.", "The undoped values hang on the gap, and the coefficient above all on the assumption that electrons and holes have the same relaxation time. At 900 K they hold only for a perfect crystal, since a real one's defects can outnumber so few carriers. At 300 and 600 K so few carriers cross the gap that they aren't given.", "The values without an axis are for grains of all orientations side by side. It can conduct under 5% as well along c as it does at best, so the coefficient there is of little use.", "The highest power factor is sought among the dopings of 10¹⁷ to 10²¹ per cm³ that give the coefficient the carriers' own sign, and leave the Fermi level within 0.5 eV of the gap. At 900 K it is still rising at one of those limits.", "The remaining notes are on the crystal's structure and ground state.", "The crystal lies 21 meV per atom above another structure of this formula, one from the Materials Project in space group Cmc2_1."]}, "run_times": {"this_property": ["r²SCAN+SOC single point with band energies, 3 runs (14 atoms, 49 k-points): from 16 s (bands at 40 k-points) to 22 s (bands at 77 k-points) on 16 vCPUs (AMD EPYC), summing to 55 s.", "r²SCAN+SOC single point with band energies, 2 runs (14 atoms, 49 k-points): 1.8 min (bands at 129 k-points) and 2.0 min (bands at 130 k-points) on 4 vCPUs (Intel Xeon).", "BoltzTraP2, band interpolation and Boltzmann transport, 3 runs (14 atoms, 11 bands): from 15 s (197 irreducible k-points) to 23 s (360 irreducible k-points) on 4 vCPUs (AMD EPYC), summing to 54 s.", "Together these used 33 vCPU-minutes."]}}